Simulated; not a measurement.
{"formula": "Sc6CSe3S2", "space_group": "C2/m", "property": "Bader charges", "method": {"name": "r²SCAN, with Bader's analysis of the density", "program": "our DFT code", "known_error": "In our tests on over 100 crystals, our DFT code's and VASP's mean charges of an element differed by 0.01 e in the median, and by about 0.3 e at most, in perchlorates, where our DFT code's match a calculation with all the electrons."}, "notes": ["A Bader charge is not an oxidation state: in a salt it's usually smaller, and in an alloy it also counts how the atoms share the space.", "Our own script averages the atoms' charges, and gives any maximum of the density on a bond between two like atoms of a non-metal or metalloid to those atoms.", "Electrons between the atoms, as in an electride, count as an atom's unless the density has a maximum there."], "values": {"mean_charges_e": {"Sc": 1.64, "C": -2.4, "Se": -1.41, "S": -1.6}, "mean_basin_volumes_Å3": {"Sc": 10.8, "C": 19.5, "Se": 28.2, "S": 24.7}}, "structure": {"cell": {"a": 6.407, "b": 11.086, "c": 6.509, "beta": 109.05}, "sites": [["Sc", "4i", 0.2279, 0, 0.7845], ["Sc", "8j", 0.2205, 0.1502, 0.2115], ["C", "2a", 0, 0, 0], ["Se", "2d", 0, 0.5, 0.5], ["Se", "4h", 0, 0.1726, 0.5], ["S", "4g", 0, 0.3341, 0]], "relaxed_in": "r²SCAN", "starting_structure": "a calculated one from the Alexandria database"}, "ground_state": {"method": "r²SCAN", "program": "our DFT code", "energy_above_hull_meV_per_atom": 0, "magnetic_order": "none"}, "run_times": {"this_property": ["Our DFT code, r²SCAN single point with Bader charges (12 atoms, 448 k-points): 16 s on 16 vCPUs (AMD EPYC)."]}}